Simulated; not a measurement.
{"formula": "Ca2Rh5B2Bi", "space_group": "P4/mbm", "property": "Bader charges", "method": {"name": "r²SCAN, with Bader's analysis of the density", "program": "our DFT code", "known_error": "In our tests on over 100 crystals, our DFT code's and VASP's mean charges of an element differed by 0.01 e in the median, and by about 0.3 e at most, in perchlorates, where our DFT code's match a calculation with all the electrons."}, "notes": ["Sites are numbered by element in the order of the structure's list, and are given only where an element's atoms differ by 0.05 e or more.", "A Bader charge is not an oxidation state: in a salt it's usually smaller, and in an alloy it also counts how the atoms share the space.", "Our own script averages the atoms' charges, and gives any maximum of the density on a bond between two like atoms of a non-metal or metalloid to those atoms.", "Electrons between the atoms, as in an electride, count as an atom's unless the density has a maximum there.", "The values leave out spin–orbit coupling."], "values": {"mean_charges_e": {"Ca": 1.33, "Rh": -0.52, "B": -0.08, "Bi": 0.11}, "charges_of_unlike_sites_e": {"Rh1": -0.38, "Rh2": -0.56}, "mean_basin_volumes_Å3": {"Ca": 11.7, "Rh": 18.1, "B": 8.1, "Bi": 21.4}}, "structure": {"cell": {"a": 9.767, "c": 3.171}, "sites": [["Ca", "4g", 0.1763, 0.6763, 0], ["Rh", "2c", 0, 0.5, 0.5], ["Rh", "8j", 0.0707, 0.2319, 0.5], ["B", "4g", 0.3803, 0.8803, 0], ["Bi", "2a", 0, 0, 0]], "relaxed_in": "r²SCAN", "starting_structure": "a calculated one from the Alexandria database"}, "ground_state": {"method": "r²SCAN", "program": "our DFT code", "energy_above_hull_meV_per_atom": 51, "magnetic_order": "none"}, "run_times": {"this_property": ["Our DFT code, r²SCAN single point with Bader charges (20 atoms, 288 k-points): 18 s on 16 vCPUs (Intel Xeon)."]}}